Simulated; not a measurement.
{"formula": "Zn2NiTeO6", "space_group": "C2/c", "property": "effective masses", "method": {"name": "r²SCAN+U without spin–orbit coupling or phonons, as the bare bands' conductivity masses, averaged over each edge's carriers at 300 K", "program": "The DFT code and BoltzTraP2 26.3.1"}, "notes": ["A carrier's mass is the harmonic mean over directions.", "The distance to the next band is the least at one k-point, among the states within 0.1 eV of the edge.", "A density-of-states mass is that of one band with both spins which would hold as many carriers.", "The moments are held in their order, which a real crystal may have lost at 300 K. Another order, even of nearly the same energy, can halve or double a heavy mass.", "These masses can depend strongly on the U, and with the same U two codes differed by a quarter in one of our tests. Real carriers in such a crystal may hop as small polarons, which are left out.", "Coordinates of k are in the reciprocal axes of the conventional cell.", "The remaining notes are on the crystal's structure and ground state.", "In our tests on oxides of divalent Mn or Ni, the gap in r²SCAN with a U was mostly too narrow, by up to 1.8 eV.", "r²SCAN+U can choose the wrong magnetic order, or give one to a crystal that really has none."], "caution": "Some of these results are doubtful; see the notes after them.", "values": {"electron_mass_mₑ": 0.27, "electron_masses_by_direction_mₑ": {"at 9° from a": 0.24, "along b": 0.26, "at 9° from the normal to the ab plane": 0.32}, "electron_density_of_states_mass_mₑ": 0.17, "effective_density_of_conduction_states_at_300_K_per_cm3": 1.8e+18, "conduction_bottom_at": "Γ", "distance_to_the_next_conduction_band_of_its_spin_eV": 2.43, "distance_to_the_conduction_bottom_of_the_other_spin_eV": 0.08, "hole_mass_mₑ": 4.8, "hole_masses_by_direction_mₑ": {"at 9° from c": 2.3, "at 9° from the normal to the bc plane": 9.5, "along b": 12}, "hole_density_of_states_mass_mₑ": 5.3, "effective_density_of_valence_states_at_300_K_per_cm3": 3.1e+20, "valence_top_at": "near k = (0.73, 0, 0.06)", "distance_to_the_next_valence_band_of_its_spin_eV": 0.0, "distance_to_the_valence_top_of_the_other_spin_eV": 0.5}, "structure": {"cell": {"a": 10.149, "b": 8.578, "c": 5.352, "beta": 111.36}, "sites": [["Zn", "8f", 0.2048, 0.091, 0.3667], ["Ni", "4e", 0, 0.4126, 0.25], ["Te", "4e", 0, 0.7572, 0.25], ["O", "8f", 0.1066, 0.4073, 0.9898], ["O", "8f", 0.1155, 0.087, 0.9783], ["O", "8f", 0.1243, 0.2591, 0.5375]], "relaxed_in": "r²SCAN+U (U = 2.4 eV on Ni)", "starting_structure": "a calculated one from the Alexandria database"}, "ground_state": {"method": "r²SCAN+U", "program": "dft", "energy_above_hull_meV_per_atom": 46, "magnetic_order": "ferromagnetic", "kind_of_order_is_decided_in_this_method": false}, "notes_on_the_results": {"notes": ["The gap of these bands, 1.17 eV, is well under HSE06's, 2.23, but HSE06 can overstate the gaps of such compounds, so either may be the nearer.", "The remaining notes are on the crystal's structure and ground state.", "The magnetic order is undecided, since the lowest states are too close to rank with confidence.", "The gap depends on the order: in r²SCAN+U and on the same k-points, another state, with opposed spins and no net moment, has a gap that is 0.07 eV wider."], "on_the_method": {"known_error": "We have no test on magnets or on bands as narrow as its holes', whose masses depend strongly on the functional and the U, and whose real carriers often hop as small polarons."}}, "run_times": {"this_property": ["r²SCAN+U single point with band energies, 6 runs (20 atoms, 224 k-points, spin-polarised): from 19 s (bands at 1 k-point) to 58 s (bands at 286 k-points) on 16 vCPUs (AMD EPYC), summing to 4.0 min.", "BoltzTraP2, band interpolation and Boltzmann transport (20 atoms, 7 bands, 464 irreducible k-points): 7 s on 4 vCPUs (AMD EPYC).", "Together these used 64 vCPU-minutes."]}}